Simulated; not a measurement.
{"formula": "BaSr4O5", "space_group": "C2/m", "property": "spin–orbit splittings at the band edges", "method": {"name": "r²SCAN with spin–orbit coupling", "program": "dft", "known_error": "In our tests on 11 semiconductors with no atom heavier than tellurium, r²SCAN's split-off energies were typically 5% under the measured ones (in Carrier and Wei, arXiv:cond-mat/0403409), while its gaps are usually too narrow, and its spin splittings have had only one test against measurement (Sakano et al., arXiv:1205.3005)."}, "notes": ["The bands, and so the gap, were made self-consistent with spin–orbit coupling, with no atom moved.", "The crystal has an inversion, which with time reversal keeps every level twofold, so no band's spins are split.", "Coordinates of k are in the reciprocal axes of the conventional cell.", "The remaining notes are on the crystal's structure and ground state.", "The gap in r²SCAN is typically 20 to 30% too narrow, by our tests."], "structure": {"cell": {"a": 12.296, "b": 3.698, "c": 9.095, "beta": 119.57}, "sites": [["Ba", "2a", 0, 0, 0], ["Sr", "4i", 0.1981, 0, 0.7963], ["Sr", "4i", 0.399, 0, 0.5951], ["O", "2c", 0, 0, 0.5], ["O", "4i", 0.2038, 0, 0.309], ["O", "4i", 0.3942, 0, 0.108]], "relaxed_in": "r²SCAN", "starting_structure": "a calculated one from the Alexandria database"}, "values": {"r²SCAN_gap_without_the_coupling_eV": 3.41, "r²SCAN_gap_with_the_coupling_eV": 3.37, "valence_top_at": "zone-boundary point k = (0.5, 0.5, 0)", "conduction_bottom_at": "zone-boundary point k = (1, 0, 0)", "valence_split_off_energy_eV": 0.16, "valence_spin_splitting_meV": 0, "valence_spin_splitting_coefficient_α_eV_Å": 0, "conduction_spin_splitting_meV": 0, "conduction_spin_splitting_coefficient_α_eV_Å": 0}, "ground_state": {"method": "r²SCAN", "program": "dft", "energy_above_hull_meV_per_atom": 17, "magnetic_order": "none"}, "notes_on_the_results": {"notes": ["Without the coupling, the valence edge at the zone-boundary point k = (0.5, 0.5, 0) has three levels within 139 meV. With it, the second pair of levels there lies 66 meV lower than the first, and the third 227 meV lower. That fits one threefold level which the crystal field has split, with a split-off energy of 157 meV, though the levels' orbitals weren't examined.", "Without the coupling, the conduction edge isn't a threefold level that lies clear of the other bands, so it gets no split-off energy."]}, "run_times": {"this_property": ["r²SCAN+SOC single point with band energies (10 atoms, 54 k-points, with a search for the band edges): 99 s on 16 vCPUs (Intel Xeon)."]}}